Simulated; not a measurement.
{"material": "amorphous Hf₀.₈Zr₀.₂O₂ on 4H-SiC", "family": "amorphous insulators on GaN and silicon carbide", "design": {"channel": "4H-SiC", "host": "Hf", "guest": "Zr", "share": 0.2, "nitrogen": 0}, "what": "one periodic stack of amorphous Hf₀.₈Zr₀.₂O₂ and 4H-SiC(0001), with two interfaces", "formula": "Hf24Zr6C120H24O72Si120", "method": "Quenched from the melt with the learned potential PET-MAD, and partly relaxed in r²SCAN with the channel's inner planes held. The barriers use this stack's line-up, HSE06 edges for the channel, and dielectric-dependent PBE0 edges for the vibrating glass. The channel is two mirrored halves, whose backs are capped with hydrogen and face each other across a gap.", "check_against_measurements": {"summary": "Barriers for holes were compared with 18 photoemission values from three groups, mostly of simple oxides on GaN. A change of insulator within one group's values was 0.63 eV off, against 1.03 eV for predicting no change, but among the metal oxides alone it was hardly better than predicting no change. Barriers for electrons failed the same check (1.6 eV off, no better than no change), and oxynitrides, the interface's own dipole and the other properties are unchecked.", "properties": {"barrier for holes": {"bar": "missed, with an error in a change of 0.63 eV, where 0.5 was allowed and predicting no change gives 1.03", "least_change_taken_as_resolved": "0.65 eV"}}, "failed": {"barrier for electrons": "an error in a change of 1.63 eV, against a bar of 0.50 and 1.60 for predicting no change"}}, "known_limit": "Against 12 measured cases on GaN and SiC, ten of this method's conduction edges were within about 0.8 eV, as often high as low. MgO's was about 3 eV too low, and that of an oxide of Al and Ti 1.5 eV too high. So a change in the barrier for electrons between insulators was no better than predicting none.", "caveats": ["By our own rule, a cell is partly crystallised if its cations' strongest Bragg peak is over half a perfect crystal's. Glassy ones have 0.15 to 0.4 of it, and some lie between.", "The hybrid's gaps of these glasses can miss those of real films by about 2 eV either way. Silica's is 9.9 eV against a measured 8.9 (Afanas'ev and Stesmans, 2000), and MgO's barriers on GaN are 2.3 eV for holes and 0.1 for electrons, against a measured 1.2 and 2.8 (Supardan and colleagues, 2019)."], "against_photoemission": "This very pair wasn't compared. In the check's HfO₂ on 4H-SiC, the insulator's conduction edge over the channel's valence edge is 0.23 eV above one group's measured value, and the barrier for holes is 0.57 eV above one group's measured value. This design may miss by another amount.", "quench_ps": 13.8, "partly_crystallised": false, "strongest_bragg_peak_of_the_cations": 0.239, "barriers_ev": {"electrons": 0.795, "holes": 2.133}, "r2scan_gap_at_one_k_point_ev": 3.055, "largest_force_left_ev_angstrom": 0.093, "structure_from_learned_potential": {"lattice_angstrom": [[9.228, 5.328, 0.0], [-9.228, 5.328, 0.0], [0.0, 0.0, 44.085]], "sites_fractional": [["Si", 0.9968, 0.5063, 0.6209], ["Si", 0.1672, 0.8382, 0.6219], ["Si", 0.9977, 0.0012, 0.6222], ["Si", 0.1664, 0.3384, 0.6209], ["Si", 0.3305, 0.671, 0.6213], ["Si", 0.3324, 0.1744, 0.6235], ["Si", 0.4965, 0.5042, 0.6224], ["Si", 0.6672, 0.8379, 0.6212], ["Si", 0.5027, 0.0057, 0.6223], ["Si", 0.6659, 0.3355, 0.6226], ["Si", 0.8287, 0.6682, 0.6208], ["Si", 0.8365, 0.1737, 0.6214], ["C", 0.1651, 0.6706, 0.6072], ["C", 0.3347, 0.0068, 0.6088], ["C", 0.1645, 0.1693, 0.608], ["C", 0.3321, 0.5042, 0.6072], ["C", 0.4991, 0.837, 0.6076], ["C", 0.5003, 0.3382, 0.6087], ["C", 0.6636, 0.6691, 0.6072], ["C", 0.8334, 0.0047, 0.6077], ["C", 0.6683, 0.1713, 0.6074], ["C", 0.8296, 0.5022, 0.6072], ["C", 0.9983, 0.8349, 0.6077], ["C", 0.0009, 0.3398, 0.6073], ["Si", 0.1665, 0.6673, 0.5645], ["Si", 0.3338, 0.0016, 0.5653], ["Si", 0.1663, 0.1669, 0.5649], ["Si", 0.3333, 0.5007, 0.5644], ["Si", 0.4998, 0.834, 0.5647], ["Si", 0.5001, 0.3341, 0.5652], ["Si", 0.6658, 0.6667, 0.5645], ["Si", 0.8334, 0.0009, 0.5647], ["Si", 0.6668, 0.1674, 0.5647], ["Si", 0.8324, 0.5002, 0.5644], ["Si", 0.9997, 0.8334, 0.5647], ["Si", 0.0002, 0.3344, 0.5644], ["C", 0.1667, 0.5, 0.5504], ["C", 0.3333, 0.8333, 0.5504], ["C", 0.1667, 1.0, 0.5504], ["C", 0.3333, 0.3333, 0.5504], ["C", 0.5, 0.6667, 0.5504], ["C", 0.5, 0.1667, 0.5504], ["C", 0.6667, 0.5, 0.5504], ["C", 0.8333, 0.8333, 0.5504], ["C", 0.6667, 1.0, 0.5504], ["C", 0.8333, 0.3333, 0.5504], ["C", 0.0, 0.6667, 0.5504], ["C", 0.0, 0.1667, 0.5504], ["Si", 0.1667, 0.5, 0.5074], ["Si", 0.3333, 0.8333, 0.5074], ["Si", 0.1667, 1.0, 0.5074], ["Si", 0.3333, 0.3333, 0.5074], ["Si", 0.5, 0.6667, 0.5074], ["Si", 0.5, 0.1667, 0.5074], ["Si", 0.6667, 0.5, 0.5074], ["Si", 0.8333, 0.8333, 0.5074], ["Si", 0.6667, 1.0, 0.5074], ["Si", 0.8333, 0.3333, 0.5074], ["Si", 0.0, 0.6667, 0.5074], ["Si", 0.0, 0.1667, 0.5074], ["C", 0.1667, 0.6667, 0.4931], ["C", 0.3333, 0.0, 0.4931], ["C", 0.1667, 0.1667, 0.4931], ["C", 0.3333, 0.5, 0.4931], ["C", 0.5, 0.8333, 0.4931], ["C", 0.5, 0.3333, 0.4931], ["C", 0.6667, 0.6667, 0.4931], ["C", 0.8333, 0.0, 0.4931], ["C", 0.6667, 0.1667, 0.4931], ["C", 0.8333, 0.5, 0.4931], ["C", 0.0, 0.8333, 0.4931], ["C", 0.0, 0.3333, 0.4931], ["Si", 0.1667, 0.6667, 0.4503], ["Si", 0.3333, 0.0, 0.4503], ["Si", 0.1667, 0.1667, 0.4503], ["Si", 0.3333, 0.5, 0.4503], ["Si", 0.5, 0.8333, 0.4503], ["Si", 0.5, 0.3333, 0.4503], ["Si", 0.6667, 0.6667, 0.4503], ["Si", 0.8333, 0.0, 0.4503], ["Si", 0.6667, 0.1667, 0.4503], ["Si", 0.8333, 0.5, 0.4503], ["Si", 0.0, 0.8333, 0.4503], ["Si", 0.0, 0.3333, 0.4503], ["C", 1.0, 0.5, 0.4361], ["C", 0.1667, 0.8333, 0.4361], ["C", 0.0, 0.0, 0.4361], ["C", 0.1667, 0.3333, 0.4361], ["C", 0.3333, 0.6667, 0.4361], ["C", 0.3333, 0.1667, 0.4361], ["C", 0.5, 0.5, 0.4361], ["C", 0.6667, 0.8333, 0.4361], ["C", 0.5, 1.0, 0.4361], ["C", 0.6667, 0.3333, 0.4361], ["C", 0.8333, 0.6667, 0.4361], ["C", 0.8333, 0.1667, 0.4361], ["Si", 1.0, 0.5, 0.3932], ["Si", 0.1667, 0.8333, 0.3932], ["Si", 0.0, 0.0, 0.3932], ["Si", 0.1667, 0.3333, 0.3932], ["Si", 0.3333, 0.6667, 0.3932], ["Si", 0.3333, 0.1667, 0.3932], ["Si", 0.5, 0.5, 0.3932], ["Si", 0.6667, 0.8333, 0.3932], ["Si", 0.5, 1.0, 0.3932], ["Si", 0.6667, 0.3333, 0.3932], ["Si", 0.8333, 0.6667, 0.3932], ["Si", 0.8333, 0.1667, 0.3932], ["C", 0.1667, 0.6667, 0.3789], ["C", 0.3333, 0.0, 0.3789], ["C", 0.1667, 0.1667, 0.3789], ["C", 0.3333, 0.5, 0.3789], ["C", 0.5, 0.8333, 0.3789], ["C", 0.5, 0.3333, 0.3789], ["C", 0.6667, 0.6667, 0.3789], ["C", 0.8333, 0.0, 0.3789], ["C", 0.6667, 0.1667, 0.3789], ["C", 0.8333, 0.5, 0.3789], ["C", 0.0, 0.8333, 0.3789], ["C", 0.0, 0.3333, 0.3789], ["H", 0.1667, 0.6667, 0.3546], ["H", 0.3333, 0.0, 0.3546], ["H", 0.1667, 0.1667, 0.3546], ["H", 0.3333, 0.5, 0.3546], ["H", 0.5, 0.8333, 0.3546], ["H", 0.5, 0.3333, 0.3546], ["H", 0.6667, 0.6667, 0.3546], ["H", 0.8333, 0.0, 0.3546], ["H", 0.6667, 0.1667, 0.3546], ["H", 0.8333, 0.5, 0.3546], ["H", 0.0, 0.8333, 0.3546], ["H", 0.0, 0.3333, 0.3546], ["Si", 0.9997, 0.5007, 0.0002], ["Si", 0.1678, 0.8352, 0.0006], ["Si", 0.0015, 0.9987, 0.0009], ["Si", 0.1625, 0.3252, 0.002], ["Si", 0.329, 0.6653, 0.0002], ["Si", 0.3348, 0.1694, 0.0009], ["Si", 0.4955, 0.4994, 0.9981], ["Si", 0.6647, 0.8368, 0.9979], ["Si", 0.4977, 0.0024, 0.999], ["Si", 0.6703, 0.3344, 0.9983], ["Si", 0.8344, 0.6678, 0.9989], ["Si", 0.8342, 0.1658, 0.0016], ["C", 0.1654, 0.667, 0.0143], ["C", 0.3343, 0.002, 0.0144], ["C", 0.1666, 0.1636, 0.0156], ["C", 0.3299, 0.4975, 0.0141], ["C", 0.4974, 0.8342, 0.0131], ["C", 0.5036, 0.3368, 0.0131], ["C", 0.6647, 0.6679, 0.0117], ["C", 0.8333, 0.9986, 0.0141], ["C", 0.6662, 0.1664, 0.0138], ["C", 0.8329, 0.5008, 0.0138], ["C", 0.9994, 0.8325, 0.0148], ["C", 0.9995, 0.3332, 0.0149], ["Si", 0.1663, 0.6666, 0.0571], ["Si", 0.3338, 0.0004, 0.0571], ["Si", 0.1666, 0.1659, 0.0578], ["Si", 0.333, 0.4998, 0.057], ["Si", 0.4996, 0.8336, 0.0566], ["Si", 0.5014, 0.3345, 0.0565], ["Si", 0.6661, 0.6668, 0.056], ["Si", 0.8329, 0.9992, 0.0571], ["Si", 0.6662, 0.1667, 0.0569], ["Si", 0.8329, 0.5001, 0.0568], ["Si", 0.9998, 0.833, 0.0572], ["Si", 0.9999, 0.3336, 0.0575], ["C", 0.1667, 0.5, 0.0713], ["C", 0.3333, 0.8333, 0.0713], ["C", 0.1667, 1.0, 0.0713], ["C", 0.3333, 0.3333, 0.0713], ["C", 0.5, 0.6667, 0.0713], ["C", 0.5, 0.1667, 0.0713], ["C", 0.6667, 0.5, 0.0713], ["C", 0.8333, 0.8333, 0.0713], ["C", 0.6667, 1.0, 0.0713], ["C", 0.8333, 0.3333, 0.0713], ["C", 0.0, 0.6667, 0.0713], ["C", 0.0, 0.1667, 0.0713], ["Si", 0.1667, 0.5, 0.1142], ["Si", 0.3333, 0.8333, 0.1142], ["Si", 0.1667, 1.0, 0.1142], ["Si", 0.3333, 0.3333, 0.1142], ["Si", 0.5, 0.6667, 0.1142], ["Si", 0.5, 0.1667, 0.1142], ["Si", 0.6667, 0.5, 0.1142], ["Si", 0.8333, 0.8333, 0.1142], ["Si", 0.6667, 1.0, 0.1142], ["Si", 0.8333, 0.3333, 0.1142], ["Si", 0.0, 0.6667, 0.1142], ["Si", 0.0, 0.1667, 0.1142], ["C", 0.1667, 0.6667, 0.1285], ["C", 0.3333, 0.0, 0.1285], ["C", 0.1667, 0.1667, 0.1285], ["C", 0.3333, 0.5, 0.1285], ["C", 0.5, 0.8333, 0.1285], ["C", 0.5, 0.3333, 0.1285], ["C", 0.6667, 0.6667, 0.1285], ["C", 0.8333, 0.0, 0.1285], ["C", 0.6667, 0.1667, 0.1285], ["C", 0.8333, 0.5, 0.1285], ["C", 0.0, 0.8333, 0.1285], ["C", 0.0, 0.3333, 0.1285], ["Si", 0.1667, 0.6667, 0.1714], ["Si", 0.3333, 0.0, 0.1714], ["Si", 0.1667, 0.1667, 0.1714], ["Si", 0.3333, 0.5, 0.1714], ["Si", 0.5, 0.8333, 0.1714], ["Si", 0.5, 0.3333, 0.1714], ["Si", 0.6667, 0.6667, 0.1714], ["Si", 0.8333, 0.0, 0.1714], ["Si", 0.6667, 0.1667, 0.1714], ["Si", 0.8333, 0.5, 0.1714], ["Si", 0.0, 0.8333, 0.1714], ["Si", 0.0, 0.3333, 0.1714], ["C", 1.0, 0.5, 0.1855], ["C", 0.1667, 0.8333, 0.1855], ["C", 0.0, 0.0, 0.1855], ["C", 0.1667, 0.3333, 0.1855], ["C", 0.3333, 0.6667, 0.1855], ["C", 0.3333, 0.1667, 0.1855], ["C", 0.5, 0.5, 0.1855], ["C", 0.6667, 0.8333, 0.1855], ["C", 0.5, 1.0, 0.1855], ["C", 0.6667, 0.3333, 0.1855], ["C", 0.8333, 0.6667, 0.1855], ["C", 0.8333, 0.1667, 0.1855], ["Si", 1.0, 0.5, 0.2285], ["Si", 0.1667, 0.8333, 0.2285], ["Si", 0.0, 0.0, 0.2285], ["Si", 0.1667, 0.3333, 0.2285], ["Si", 0.3333, 0.6667, 0.2285], ["Si", 0.3333, 0.1667, 0.2285], ["Si", 0.5, 0.5, 0.2285], ["Si", 0.6667, 0.8333, 0.2285], ["Si", 0.5, 1.0, 0.2285], ["Si", 0.6667, 0.3333, 0.2285], ["Si", 0.8333, 0.6667, 0.2285], ["Si", 0.8333, 0.1667, 0.2285], ["C", 0.1667, 0.6667, 0.2428], ["C", 0.3333, 0.0, 0.2428], ["C", 0.1667, 0.1667, 0.2428], ["C", 0.3333, 0.5, 0.2428], ["C", 0.5, 0.8333, 0.2428], ["C", 0.5, 0.3333, 0.2428], ["C", 0.6667, 0.6667, 0.2428], ["C", 0.8333, 0.0, 0.2428], ["C", 0.6667, 0.1667, 0.2428], ["C", 0.8333, 0.5, 0.2428], ["C", 0.0, 0.8333, 0.2428], ["C", 0.0, 0.3333, 0.2428], ["H", 0.1667, 0.6667, 0.267], ["H", 0.3333, 0.0, 0.267], ["H", 0.1667, 0.1667, 0.267], ["H", 0.3333, 0.5, 0.267], ["H", 0.5, 0.8333, 0.267], ["H", 0.5, 0.3333, 0.267], ["H", 0.6667, 0.6667, 0.267], ["H", 0.8333, 0.0, 0.267], ["H", 0.6667, 0.1667, 0.267], ["H", 0.8333, 0.5, 0.267], ["H", 0.0, 0.8333, 0.267], ["H", 0.0, 0.3333, 0.267], ["O", 0.0625, 0.355, 0.9181], ["O", 0.4663, 0.4928, 0.9611], ["O", 0.5954, 0.1461, 0.908], ["O", 0.6584, 0.4713, 0.7219], ["Zr", 0.3106, 0.3254, 0.6918], ["O", 0.9059, 0.2283, 0.7794], ["O", 0.009, 0.9987, 0.9634], ["Hf", 0.6786, 0.1415, 0.6888], ["O", 0.5047, 0.6667, 0.849], ["O", 0.3504, 0.5599, 0.7952], ["Zr", 0.4086, 0.1354, 0.9268], ["O", 0.1738, 0.8381, 0.6586], ["O", 0.6966, 0.3318, 0.7763], ["O", 0.1689, 0.3482, 0.6587], ["O", 0.7123, 0.5257, 0.874], ["O", 0.9714, 0.7469, 0.8389], ["O", 0.3569, 0.5144, 0.8961], ["Hf", 0.2124, 0.7563, 0.6954], ["O", 0.1281, 0.5534, 0.866], ["O", 0.9366, 0.9253, 0.9087], ["O", 0.0968, 0.2671, 0.7159], ["Hf", 0.3249, 0.3676, 0.8013], ["O", 0.2458, 0.0128, 0.8433], ["O", 0.0949, 0.174, 0.8858], ["O", 0.3855, 0.1041, 0.7766], ["O", 0.7061, 0.6757, 0.787], ["O", 0.3308, 0.2006, 0.66], ["O", 0.5645, 0.1594, 0.8382], ["O", 0.4966, 0.0144, 0.9609], ["O", 0.3349, 0.2084, 0.7241], ["Hf", 0.3859, 0.9988, 0.8165], ["O", 0.1588, 0.1858, 0.7799], ["O", 0.4282, 0.8124, 0.7088], ["O", 0.3383, 0.8232, 0.7853], ["O", 0.6752, 0.3351, 0.6604], ["Hf", 0.1929, 0.024, 0.7509], ["O", 0.8366, 0.3433, 0.7069], ["O", 0.7652, 0.0518, 0.7162], ["O", 0.9873, 0.5106, 0.6583], ["Zr", 0.0302, 0.3778, 0.6887], ["Hf", 0.7448, 0.233, 0.8065], ["O", 0.0225, 0.737, 0.8966], ["Hf", 0.5891, 0.6173, 0.7488], ["O", 0.4718, 0.4141, 0.768], ["O", 0.8099, 0.4058, 0.8369], ["O", 0.5935, 0.0205, 0.7924], ["O", 0.3156, 0.6502, 0.9628], ["O", 0.4511, 0.3752, 0.8348], ["Hf", 0.9305, 0.1135, 0.7428], ["O", 0.1557, 0.3018, 0.9645], ["O", 0.5436, 0.7824, 0.7597], ["O", 0.2642, 0.9009, 0.7297], ["Hf", 0.0133, 0.8247, 0.9367], ["O", 0.9501, 0.971, 0.8362], ["O", 0.3961, 0.8357, 0.8405], ["O", 0.6691, 0.8312, 0.6583], ["O", 0.4764, 0.3037, 0.8953], ["Hf", 0.995, 0.1243, 0.9275], ["O", 0.8412, 0.1663, 0.9639], ["Zr", 0.0753, 0.9472, 0.8706], ["O", 0.8497, 0.1918, 0.6588], ["O", 0.4787, 0.5098, 0.6599], ["Hf", 0.6178, 0.9721, 0.9304], ["O", 0.4179, 0.5249, 0.7152], ["O", 0.17, 0.8415, 0.9639], ["O", 0.6603, 0.8598, 0.9611], ["Hf", 0.9366, 0.5806, 0.864], ["Hf", 0.5413, 0.2861, 0.748], ["O", 0.993, 0.4891, 0.963], ["Hf", 0.6481, 0.2959, 0.8732], ["O", 0.1374, 0.5591, 0.7102], ["Hf", 0.8108, 0.5075, 0.6903], ["Hf", 0.4635, 0.9247, 0.7486], ["Hf", 0.8551, 0.3313, 0.9368], ["Hf", 0.8951, 0.8394, 0.6914], ["O", 0.4622, 0.8232, 0.9055], ["O", 0.0095, 0.9827, 0.7253], ["O", 0.987, 0.9857, 0.659], ["Zr", 0.2927, 0.4821, 0.9406], ["O", 0.3308, 0.6767, 0.6589], ["O", 0.8771, 0.1991, 0.8416], ["O", 0.8516, 0.6798, 0.9619], ["O", 0.2198, 0.0043, 0.9097], ["O", 0.5248, 0.0178, 0.6591], ["Hf", 0.9887, 0.1448, 0.8112], ["Hf", 0.5118, 0.4928, 0.8703], ["O", 0.0732, 0.8653, 0.779], ["O", 0.8137, 0.1062, 0.9106], ["Hf", 0.0411, 0.3238, 0.8705], ["O", 0.8146, 0.6593, 0.6584], ["O", 0.1573, 0.3221, 0.8327], ["Zr", 0.4803, 0.7625, 0.8043], ["O", 0.688, 0.329, 0.961], ["O", 0.8798, 0.9762, 0.7798], ["O", 0.8546, 0.3879, 0.893], ["Hf", 0.3543, 0.691, 0.8728], ["O", 0.697, 0.7435, 0.7117], ["Hf", 0.5029, 0.6956, 0.6856], ["O", 0.3404, 0.1784, 0.9641], ["O", 0.9734, 0.7074, 0.7047], ["O", 0.5545, 0.1223, 0.7257], ["Hf", 0.9019, 0.8161, 0.8021]]}, "structure_after_r2scan": {"lattice_angstrom": [[9.228, 5.328, 0.0], [-9.228, 5.328, 0.0], [0.0, 0.0, 44.085]], "sites_fractional": [["Si", 0.9995, 0.5011, 0.621], ["Si", 0.1687, 0.8339, 0.6222], ["Si", 0.9988, 0.9965, 0.6222], ["Si", 0.1691, 0.3344, 0.6209], ["Si", 0.3332, 0.6676, 0.6213], ["Si", 0.3338, 0.1693, 0.623], ["Si", 0.4983, 0.4993, 0.6214], ["Si", 0.6678, 0.8337, 0.6209], ["Si", 0.5043, 0.0018, 0.6224], ["Si", 0.6676, 0.3314, 0.6221], ["Si", 0.831, 0.6636, 0.6205], ["Si", 0.8379, 0.1688, 0.621], ["C", 0.167, 0.667, 0.6074], ["C", 0.3358, 0.0025, 0.6089], ["C", 0.1658, 0.1654, 0.608], ["C", 0.3337, 0.501, 0.607], ["C", 0.5003, 0.8339, 0.6074], ["C", 0.5015, 0.3337, 0.6082], ["C", 0.6658, 0.6657, 0.6071], ["C", 0.8347, 0.0006, 0.6075], ["C", 0.6695, 0.1673, 0.6074], ["C", 0.8324, 0.4984, 0.6071], ["C", 0.0002, 0.8313, 0.6077], ["C", 0.0029, 0.3356, 0.6073], ["Si", 0.1667, 0.6667, 0.5646], ["Si", 0.3339, 0.0007, 0.5653], ["Si", 0.1663, 0.1661, 0.5649], ["Si", 0.3333, 0.5003, 0.5644], ["Si", 0.4999, 0.8335, 0.5646], ["Si", 0.5003, 0.3333, 0.565], ["Si", 0.6662, 0.6662, 0.5644], ["Si", 0.8335, 0.0001, 0.5646], ["Si", 0.667, 0.1667, 0.5647], ["Si", 0.8329, 0.4995, 0.5644], ["Si", 0.0002, 0.8329, 0.5647], ["Si", 0.0006, 0.3338, 0.5644], ["C", 0.1667, 0.5, 0.5504], ["C", 0.3333, 0.8333, 0.5504], ["C", 0.1667, 1.0, 0.5504], ["C", 0.3333, 0.3333, 0.5504], ["C", 0.5, 0.6667, 0.5504], ["C", 0.5, 0.1667, 0.5504], ["C", 0.6667, 0.5, 0.5504], ["C", 0.8333, 0.8333, 0.5504], ["C", 0.6667, 1.0, 0.5504], ["C", 0.8333, 0.3333, 0.5504], ["C", 0.0, 0.6667, 0.5504], ["C", 0.0, 0.1667, 0.5504], ["Si", 0.1667, 0.5, 0.5074], ["Si", 0.3333, 0.8333, 0.5074], ["Si", 0.1667, 1.0, 0.5074], ["Si", 0.3333, 0.3333, 0.5074], ["Si", 0.5, 0.6667, 0.5074], ["Si", 0.5, 0.1667, 0.5074], ["Si", 0.6667, 0.5, 0.5074], ["Si", 0.8333, 0.8333, 0.5074], ["Si", 0.6667, 1.0, 0.5074], ["Si", 0.8333, 0.3333, 0.5074], ["Si", 0.0, 0.6667, 0.5074], ["Si", 0.0, 0.1667, 0.5074], ["C", 0.1667, 0.6667, 0.4931], ["C", 0.3333, 0.0, 0.4931], ["C", 0.1667, 0.1667, 0.4931], ["C", 0.3333, 0.5, 0.4931], ["C", 0.5, 0.8333, 0.4931], ["C", 0.5, 0.3333, 0.4931], ["C", 0.6667, 0.6667, 0.4931], ["C", 0.8333, 0.0, 0.4931], ["C", 0.6667, 0.1667, 0.4931], ["C", 0.8333, 0.5, 0.4931], ["C", 0.0, 0.8333, 0.4931], ["C", 0.0, 0.3333, 0.4931], ["Si", 0.1667, 0.6667, 0.4503], ["Si", 0.3333, 0.0, 0.4503], ["Si", 0.1667, 0.1667, 0.4503], ["Si", 0.3333, 0.5, 0.4503], ["Si", 0.5, 0.8333, 0.4503], ["Si", 0.5, 0.3333, 0.4503], ["Si", 0.6667, 0.6667, 0.4503], ["Si", 0.8333, 0.0, 0.4503], ["Si", 0.6667, 0.1667, 0.4503], ["Si", 0.8333, 0.5, 0.4503], ["Si", 0.0, 0.8333, 0.4503], ["Si", 0.0, 0.3333, 0.4503], ["C", 1.0, 0.5, 0.4361], ["C", 0.1667, 0.8333, 0.4361], ["C", 0.0, 0.0, 0.4361], ["C", 0.1667, 0.3333, 0.4361], ["C", 0.3333, 0.6667, 0.4361], ["C", 0.3333, 0.1667, 0.4361], ["C", 0.5, 0.5, 0.4361], ["C", 0.6667, 0.8333, 0.4361], ["C", 0.5, 1.0, 0.4361], ["C", 0.6667, 0.3333, 0.4361], ["C", 0.8333, 0.6667, 0.4361], ["C", 0.8333, 0.1667, 0.4361], ["Si", 1.0, 0.5, 0.3932], ["Si", 0.1667, 0.8333, 0.3932], ["Si", 0.0, 0.0, 0.3932], ["Si", 0.1667, 0.3333, 0.3932], ["Si", 0.3333, 0.6667, 0.3932], ["Si", 0.3333, 0.1667, 0.3932], ["Si", 0.5, 0.5, 0.3932], ["Si", 0.6667, 0.8333, 0.3932], ["Si", 0.5, 1.0, 0.3932], ["Si", 0.6667, 0.3333, 0.3932], ["Si", 0.8333, 0.6667, 0.3932], ["Si", 0.8333, 0.1667, 0.3932], ["C", 0.1667, 0.6667, 0.3789], ["C", 0.3333, 0.0, 0.3789], ["C", 0.1667, 0.1667, 0.3789], ["C", 0.3333, 0.5, 0.3789], ["C", 0.5, 0.8333, 0.3789], ["C", 0.5, 0.3333, 0.3789], ["C", 0.6667, 0.6667, 0.3789], ["C", 0.8333, 0.0, 0.3789], ["C", 0.6667, 0.1667, 0.3789], ["C", 0.8333, 0.5, 0.3789], ["C", 0.0, 0.8333, 0.3789], ["C", 0.0, 0.3333, 0.3789], ["H", 0.1667, 0.6667, 0.3546], ["H", 0.3333, 0.0, 0.3546], ["H", 0.1667, 0.1667, 0.3546], ["H", 0.3333, 0.5, 0.3546], ["H", 0.5, 0.8333, 0.3546], ["H", 0.5, 0.3333, 0.3546], ["H", 0.6667, 0.6667, 0.3546], ["H", 0.8333, 0.0, 0.3546], ["H", 0.6667, 0.1667, 0.3546], ["H", 0.8333, 0.5, 0.3546], ["H", 0.0, 0.8333, 0.3546], ["H", 0.0, 0.3333, 0.3546], ["Si", 0.0001, 0.5014, 0.0002], ["Si", 0.1674, 0.8349, 0.0006], ["Si", 0.9986, 0.9964, 0.9995], ["Si", 0.1651, 0.3333, 0.0005], ["Si", 0.3322, 0.6672, 0.0013], ["Si", 0.3328, 0.1687, 0.0004], ["Si", 0.4983, 0.5002, 0.9991], ["Si", 0.6628, 0.834, 0.999], ["Si", 0.4953, 0.9998, 0.9999], ["Si", 0.6684, 0.331, 0.9992], ["Si", 0.8317, 0.6641, 0.0002], ["Si", 0.8319, 0.1618, 0.0006], ["C", 0.1658, 0.6669, 0.0144], ["C", 0.3324, 0.002, 0.0146], ["C", 0.1642, 0.1657, 0.0137], ["C", 0.3325, 0.4995, 0.0147], ["C", 0.4981, 0.8346, 0.0143], ["C", 0.502, 0.335, 0.0132], ["C", 0.6648, 0.6671, 0.0129], ["C", 0.8325, 0.9969, 0.0139], ["C", 0.6652, 0.1635, 0.014], ["C", 0.8324, 0.4985, 0.0143], ["C", 0.9989, 0.8321, 0.0145], ["C", 0.9979, 0.3323, 0.014], ["Si", 0.1661, 0.6665, 0.0572], ["Si", 0.3333, 0.0004, 0.0572], ["Si", 0.1659, 0.1662, 0.0569], ["Si", 0.3333, 0.4998, 0.0572], ["Si", 0.4998, 0.8338, 0.0571], ["Si", 0.5008, 0.3341, 0.0566], ["Si", 0.666, 0.6667, 0.0565], ["Si", 0.8331, 0.9991, 0.0569], ["Si", 0.6662, 0.1659, 0.0569], ["Si", 0.8331, 0.4995, 0.057], ["Si", 0.9998, 0.8332, 0.0571], ["Si", 0.9995, 0.3332, 0.057], ["C", 0.1667, 0.5, 0.0713], ["C", 0.3333, 0.8333, 0.0713], ["C", 0.1667, 1.0, 0.0713], ["C", 0.3333, 0.3333, 0.0713], ["C", 0.5, 0.6667, 0.0713], ["C", 0.5, 0.1667, 0.0713], ["C", 0.6667, 0.5, 0.0713], ["C", 0.8333, 0.8333, 0.0713], ["C", 0.6667, 1.0, 0.0713], ["C", 0.8333, 0.3333, 0.0713], ["C", 0.0, 0.6667, 0.0713], ["C", 0.0, 0.1667, 0.0713], ["Si", 0.1667, 0.5, 0.1142], ["Si", 0.3333, 0.8333, 0.1142], ["Si", 0.1667, 1.0, 0.1142], ["Si", 0.3333, 0.3333, 0.1142], ["Si", 0.5, 0.6667, 0.1142], ["Si", 0.5, 0.1667, 0.1142], ["Si", 0.6667, 0.5, 0.1142], ["Si", 0.8333, 0.8333, 0.1142], ["Si", 0.6667, 1.0, 0.1142], ["Si", 0.8333, 0.3333, 0.1142], ["Si", 0.0, 0.6667, 0.1142], ["Si", 0.0, 0.1667, 0.1142], ["C", 0.1667, 0.6667, 0.1285], ["C", 0.3333, 0.0, 0.1285], ["C", 0.1667, 0.1667, 0.1285], ["C", 0.3333, 0.5, 0.1285], ["C", 0.5, 0.8333, 0.1285], ["C", 0.5, 0.3333, 0.1285], ["C", 0.6667, 0.6667, 0.1285], ["C", 0.8333, 0.0, 0.1285], ["C", 0.6667, 0.1667, 0.1285], ["C", 0.8333, 0.5, 0.1285], ["C", 0.0, 0.8333, 0.1285], ["C", 0.0, 0.3333, 0.1285], ["Si", 0.1667, 0.6667, 0.1714], ["Si", 0.3333, 0.0, 0.1714], ["Si", 0.1667, 0.1667, 0.1714], ["Si", 0.3333, 0.5, 0.1714], ["Si", 0.5, 0.8333, 0.1714], ["Si", 0.5, 0.3333, 0.1714], ["Si", 0.6667, 0.6667, 0.1714], ["Si", 0.8333, 0.0, 0.1714], ["Si", 0.6667, 0.1667, 0.1714], ["Si", 0.8333, 0.5, 0.1714], ["Si", 0.0, 0.8333, 0.1714], ["Si", 0.0, 0.3333, 0.1714], ["C", 1.0, 0.5, 0.1855], ["C", 0.1667, 0.8333, 0.1855], ["C", 0.0, 0.0, 0.1855], ["C", 0.1667, 0.3333, 0.1855], ["C", 0.3333, 0.6667, 0.1855], ["C", 0.3333, 0.1667, 0.1855], ["C", 0.5, 0.5, 0.1855], ["C", 0.6667, 0.8333, 0.1855], ["C", 0.5, 1.0, 0.1855], ["C", 0.6667, 0.3333, 0.1855], ["C", 0.8333, 0.6667, 0.1855], ["C", 0.8333, 0.1667, 0.1855], ["Si", 1.0, 0.5, 0.2285], ["Si", 0.1667, 0.8333, 0.2285], ["Si", 0.0, 0.0, 0.2285], ["Si", 0.1667, 0.3333, 0.2285], ["Si", 0.3333, 0.6667, 0.2285], ["Si", 0.3333, 0.1667, 0.2285], ["Si", 0.5, 0.5, 0.2285], ["Si", 0.6667, 0.8333, 0.2285], ["Si", 0.5, 1.0, 0.2285], ["Si", 0.6667, 0.3333, 0.2285], ["Si", 0.8333, 0.6667, 0.2285], ["Si", 0.8333, 0.1667, 0.2285], ["C", 0.1667, 0.6667, 0.2428], ["C", 0.3333, 0.0, 0.2428], ["C", 0.1667, 0.1667, 0.2428], ["C", 0.3333, 0.5, 0.2428], ["C", 0.5, 0.8333, 0.2428], ["C", 0.5, 0.3333, 0.2428], ["C", 0.6667, 0.6667, 0.2428], ["C", 0.8333, 0.0, 0.2428], ["C", 0.6667, 0.1667, 0.2428], ["C", 0.8333, 0.5, 0.2428], ["C", 0.0, 0.8333, 0.2428], ["C", 0.0, 0.3333, 0.2428], ["H", 0.1667, 0.6667, 0.267], ["H", 0.3333, 0.0, 0.267], ["H", 0.1667, 0.1667, 0.267], ["H", 0.3333, 0.5, 0.267], ["H", 0.5, 0.8333, 0.267], ["H", 0.5, 0.3333, 0.267], ["H", 0.6667, 0.6667, 0.267], ["H", 0.8333, 0.0, 0.267], ["H", 0.6667, 0.1667, 0.267], ["H", 0.8333, 0.5, 0.267], ["H", 0.0, 0.8333, 0.267], ["H", 0.0, 0.3333, 0.267], ["O", 0.9806, 0.2707, 0.9133], ["O", 0.4819, 0.5016, 0.9614], ["O", 0.5237, 0.0627, 0.9042], ["O", 0.6645, 0.4469, 0.7215], ["Zr", 0.315, 0.3096, 0.6922], ["O", 0.8947, 0.1817, 0.7798], ["O", 0.9942, 0.9846, 0.9617], ["Hf", 0.6842, 0.1201, 0.6893], ["O", 0.4615, 0.6109, 0.8474], ["O", 0.3176, 0.5145, 0.7939], ["Zr", 0.3696, 0.0889, 0.9278], ["O", 0.1739, 0.8292, 0.659], ["O", 0.7031, 0.2981, 0.7786], ["O", 0.1746, 0.3414, 0.6587], ["O", 0.675, 0.4894, 0.8714], ["O", 0.9498, 0.6978, 0.8395], ["O", 0.2928, 0.44, 0.8921], ["Hf", 0.2211, 0.7401, 0.6939], ["O", 0.0874, 0.5001, 0.8657], ["O", 0.897, 0.8609, 0.9082], ["O", 0.1032, 0.2489, 0.7152], ["Hf", 0.3202, 0.3353, 0.7982], ["O", 0.2213, 0.9701, 0.8454], ["O", 0.0522, 0.1055, 0.8854], ["O", 0.3956, 0.0881, 0.7767], ["O", 0.763, 0.6409, 0.7767], ["O", 0.3325, 0.1886, 0.6598], ["O", 0.5338, 0.1016, 0.8365], ["O", 0.4821, 0.9984, 0.962], ["O", 0.3466, 0.1937, 0.7245], ["Hf", 0.3438, 0.951, 0.8151], ["O", 0.1565, 0.1633, 0.7762], ["O", 0.4402, 0.7946, 0.7094], ["O", 0.3265, 0.7878, 0.7821], ["O", 0.6784, 0.3299, 0.6596], ["Hf", 0.2082, 0.0096, 0.7494], ["O", 0.8391, 0.3254, 0.7062], ["O", 0.7784, 0.0335, 0.7154], ["O", 0.9928, 0.4994, 0.6586], ["Zr", 0.0338, 0.3612, 0.6888], ["Hf", 0.7268, 0.1812, 0.8087], ["O", 0.9949, 0.6838, 0.8985], ["Hf", 0.6089, 0.5969, 0.7471], ["O", 0.4864, 0.4007, 0.7688], ["O", 0.7738, 0.3421, 0.8412], ["O", 0.5864, 0.9751, 0.7917], ["O", 0.335, 0.6665, 0.964], ["O", 0.44, 0.3275, 0.8323], ["Hf", 0.9422, 0.0909, 0.7428], ["O", 0.1716, 0.3445, 0.9631], ["O", 0.5466, 0.7415, 0.7624], ["O", 0.2731, 0.883, 0.7288], ["Hf", 0.9984, 0.7908, 0.9367], ["O", 0.932, 0.925, 0.8343], ["O", 0.3557, 0.7865, 0.8394], ["O", 0.667, 0.8256, 0.6579], ["O", 0.4415, 0.257, 0.8953], ["Hf", 0.9207, 0.0526, 0.9242], ["O", 0.8353, 0.1568, 0.9628], ["Zr", 0.0422, 0.8967, 0.8709], ["O", 0.8524, 0.1819, 0.6585], ["O", 0.4828, 0.5006, 0.6589], ["Hf", 0.5516, 0.902, 0.9306], ["O", 0.4288, 0.5061, 0.7146], ["O", 0.1706, 0.8423, 0.9637], ["O", 0.6514, 0.846, 0.9621], ["Hf", 0.8903, 0.5268, 0.8664], ["Hf", 0.5553, 0.2679, 0.7497], ["O", 0.9984, 0.4983, 0.9625], ["Hf", 0.6012, 0.2342, 0.8733], ["O", 0.1464, 0.5437, 0.7096], ["Hf", 0.8161, 0.4914, 0.6893], ["Hf", 0.4714, 0.9018, 0.7491], ["Hf", 0.8533, 0.3313, 0.9395], ["Hf", 0.9082, 0.8246, 0.6904], ["O", 0.4047, 0.7182, 0.9086], ["O", 0.0252, 0.9627, 0.7247], ["O", 0.9887, 0.9776, 0.659], ["Zr", 0.3244, 0.5047, 0.9397], ["O", 0.3362, 0.6716, 0.659], ["O", 0.8814, 0.1683, 0.8408], ["O", 0.8388, 0.6624, 0.9634], ["O", 0.1835, 0.9592, 0.9098], ["O", 0.5261, 0.0102, 0.6593], ["Hf", 0.9852, 0.1062, 0.8105], ["Hf", 0.4734, 0.438, 0.8682], ["O", 0.127, 0.8744, 0.7859], ["O", 0.7297, 0.9916, 0.9079], ["Hf", 0.0496, 0.2833, 0.8701], ["O", 0.8206, 0.6503, 0.6581], ["O", 0.1606, 0.273, 0.8322], ["Zr", 0.4482, 0.7171, 0.8035], ["O", 0.6844, 0.3204, 0.9625], ["O", 0.8965, 0.9416, 0.7775], ["O", 0.7847, 0.3535, 0.8992], ["Hf", 0.3082, 0.6329, 0.8699], ["O", 0.708, 0.7269, 0.7097], ["Hf", 0.5112, 0.6793, 0.685], ["O", 0.3343, 0.174, 0.9635], ["O", 0.9815, 0.6893, 0.7043], ["O", 0.5646, 0.1018, 0.727], ["Hf", 0.9251, 0.7865, 0.8]]}, "definitions": "The barrier for holes is the channel's valence edge less the insulator's, and that for electrons is the insulator's conduction edge less the channel's. By our own rule, the glass's valence edge passes over one filled level for every 20 anions, which in oxides usually puts it 0.2 to 0.7 eV under the highest, and with nitrogen can put it further. Its conduction edge passes over up to as many empty levels that are spread over fewer than ten atoms.", "run_times": ["r²SCAN and HSE06 on the channel's crystal (8 atoms): 8 s on 16 vCPUs (Intel Xeon).", "melt, quench and vibrations of the glass with PET-MAD, 6 runs (105 atoms): 1,433 to 2,146 s each on 4 vCPUs (AMD EPYC).", "r²SCAN relaxation of the glass in the DFT code, 6 runs (105 atoms): 159 to 619 s each on 16 vCPUs (AMD EPYC, Intel Xeon).", "levels of the glass in the DFT code, once with HSE06 and twice with dielectric-dependent PBE0, 6 runs (105 atoms): 418 to 557 s each on 16 vCPUs (AMD EPYC).", "melt and quench of the insulator on the channel with PET-MAD, 10 runs (270 atoms): 1,040 to 2,399 s each on 16 vCPUs (AMD EPYC, Intel Xeon).", "r²SCAN relaxation of the stack in the DFT code, 10 runs (366 atoms): 287 to 881 s each on 16 vCPUs (AMD EPYC, Intel Xeon)."]}